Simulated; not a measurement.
{"formula": "Ta4AlC3", "space_group": "P6_3/mmc", "property": "relaxed structure and ground state", "method": {"name": "r²SCAN-L", "program": "VASP 6.6.1", "in_general": "The crystal is relaxed with density functional theory in VASP, a plane-wave PAW code, using r²SCAN-L, a meta-GGA functional that takes the density's Laplacian in place of the orbitals' kinetic energy, with spin. DFT starts from a learned potential's guess (PET-MAD or PET-OMat) where that lies near the starting structure, and from the starting structure too where the guess goes far. A few collinear magnetic orders are tried wherever a moment survives, and the relaxation keeps the starting symmetry unless such an order lowers it. All this is at 0 K, for perfectly ordered crystals, without zero-point energy, spin–orbit coupling, a Hubbard U or long-range dispersion forces. VASP gives the energies, forces and stresses, and our own optimiser moves the atoms and the cell, with the stress corrected for the finite cutoff. With moments it converges badly in VASP at these settings. In our tests on 16 small magnets a tenth of its runs failed, and only four crystals had a result after four or more hours on 16 CPUs. Four elements that it doesn't take here converged in it to energies that seem too low by over 0.1 eV per atom, and a compound could do the same.", "caveats": ["In our tests this functional took one or more elements, which it isn't run on, to energies that seem too low by over 0.1 eV per atom. A compound could do the same.", "Two forms have this group. This is β, with some Ta in trigonal prisms of C, and α is calculated apart."]}, "structure": {"cell": {"a": 3.095, "c": 24.684}, "sites": [["Ta", "4f", "1/3", "2/3", 0.0549], ["Ta", "4f", "1/3", "2/3", 0.66], ["Al", "2c", "1/3", "2/3", 0.25], ["C", "2a", 0, 0, 0], ["C", "4e", 0, 0, 0.1107]], "relaxed_in": "r²SCAN-L", "starting_structure": "a calculated one from the Materials Project", "before_relaxation": {"space_group": "P6_3/mmc", "cell": {"a": 3.108, "c": 24.682}, "sites": [["Ta", "4f", "1/3", "2/3", 0.0546], ["Ta", "4f", "1/3", "2/3", 0.6592], ["Al", "2c", "1/3", "2/3", 0.25], ["C", "2a", 0, 0, 0], ["C", "4e", 0, 0, 0.1103]]}}, "values": {"volume_Å3_per_atom": 12.8, "density_g_per_cm3": 12.76, "formation_energy_eV_per_atom": -0.523, "band_gap_eV": 0.0, "magnetic_order": "none"}, "notes_on_the_results": {"notes": ["Relaxed Ta₄AlC₃: space group P6_3/mmc, 16 atoms in the primitive cell, 12.80 Å³ per atom, 12.76 g/cm³", "Neighbours: Ta1 has 6 C (3 at 2.24 and 3 at 2.26 Å) and 12 Ta (6 at 3.10, 3 at 3.15 and 3 at 3.25 Å) [TaC₆ trigonal prism]. Ta2 has 3 C at 2.16 Å, 3 Al at 2.85 Å and 9 Ta (6 at 3.10 and 3 at 3.15 Å). Al has 6 Ta at 2.85 Å and 6 Al at 3.10 Å [anticuboctahedron]. C1 has 6 Ta at 2.24 Å. C2 has 6 Ta (3 at 2.16 and 3 at 2.26 Å).", "Formation energy: −0.523 eV per atom, from bcc Ta (space group Im-3m), fcc Al (space group Fm-3m) and graphite (space group P6_3/mmc).", "Magnetism: no moments. No lower state came from starting with parallel spins.", "Band gap (r²SCAN-L): none, so it is a metal. Its electrons could fill whole bands, but these overlap the next by at least 1.66 eV. The density of states at the Fermi level, averaged over about 0.1 eV, is 0.27 per eV per atom."]}, "run_times": {"this_calculation": ["The learned potential PET-MAD, first guess at the structure, which DFT may not use (16 atoms): 8 s on 4 vCPUs (AMD EPYC).", "VASP, r²SCAN-L single point, 3 runs (16 atoms, light settings): from 11 min (36 k-points, spin-polarised) to 30 min (200 k-points, spin-polarised) on 4 vCPUs (AMD EPYC), summing to 70 min.", "VASP, r²SCAN-L single point (16 atoms, 338 k-points): 21 min on 16 vCPUs (AMD EPYC).", "The learned potential PET-OMat, finite-difference Hessian to precondition DFT's relaxation, 2 runs (16 atoms): 8 s each on 4 vCPUs (AMD EPYC).", "VASP, r²SCAN-L relaxation, 2 runs (16 atoms): 19 min (338 k-points, 3 steps) and 22 min (200 k-points, 4 steps) on 16 vCPUs.", "VASP, r²SCAN-L single point with band energies (16 atoms, 338 k-points, bands at 90 k-points): 20 min on 16 vCPUs (AMD EPYC).", "Together these used 27 vCPU-hours."]}}